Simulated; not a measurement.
{"series": "Scattering at VSi2(0001), with roughness on the atoms' scale", "what_changes": "the roughness", "about": "These values are gathered from the members' own records, and the series may have further members that aren't given here. A pair of members is compared in the methods that have both. The methods disagree on it if two put it in opposite orders, each by more than any stated margin, and it's otherwise too close to tell if one is within that margin. Signs are counted likewise. A percentage is null where the mean size is within the margin. Agreement between methods doesn't show that they're right.", "quantities": [{"quantity": "drift_lost", "methods_and_checks": ["Plane-wave PAW DFT in the DFT code gave the probabilities with which the face reflects each Bloch state at the Fermi level of a half-infinite crystal into each other one. Boltzmann's equation then gave what that costs a current along the face, with the crystal's own band velocities and one mean free path for all states. Nothing is fitted. Structures were relaxed in r²SCAN (with rVV10 under a sheet), in cells about 1 nm wide, but for steps and ordered layers. A learned potential first relaxed any defects and roughness, and annealed or melted any cover that was laid at random, which may have ordered. All methods share those structures. Faces and their endings were chosen by their geometry, and not by their energies. drift_lost is 0 for a face that keeps every electron's velocity along it, and 1 for a diffuse one, and it passes 1 where electrons are turned back. One minus it is the specularity that gives a thick film the same resistivity under Fuchs' boundary condition on this crystal's own Fermi surface. That isn't the one that the free-electron formula would fit, nor the share that keeps its wavevector. The added resistivity times the thickness is for one such face on a film that is much thicker than the mean free path, and doesn't depend on that path. Both are means over the current's directions in the face, unless one is named. A point defect's cross-section is the rise in drift_lost over the flat bare face's, times the area for each defect. The atoms are frozen. Left out are roughness on scales beyond the cell, any conduction by surface states or by a covering layer itself, collisions while an electron lingers at the face, and a thin film's own quantised bands. This method missed its lab check. The main method differed from 14 measured rises in resistivity of thin single-crystal films, of 6 elemental metals, by a factor of 1.8 on average (all too low), with a guessed roughness or cover and the other face diffuse. In the one magnet it was over fourfold too low. It differed from 12 measured effects of covering or roughening a face by a factor of 2.0 on average, and on differences between one metal's covers did hardly better than predicting none. Nearly all of those measurements are from one laboratory. No compound has a firm check. Earlier calculations of scattering at faces missed too. For adsorbates in eight small cells, a cutoff of 570 eV, a thicker slab and a denser self-consistent mesh each moved drift_lost by at most 1.5%, four times the summed k-points by at most 3% (but one bare face's by 7%), and a deeper and finer relaxation by at most 6%. Cells 1.5 times as wide moved it by at most 3% for four rough faces and by +13% for an oxidised one, and raised four lone adsorbates' cross-sections by 0 to 23%. A smearing of 0.2 eV can itself change a face's reflections. Quantum wave packets, in tight-binding models fitted to DFT, were run on wide unrelaxed films 4 to 10 nm thick, with a lifetime of 15 fs. Their rise over the bulk's resistivity was the following multiple of this model's for the same finite film: 1.07 to 1.4 for rough Cu(111) and Cu(100), 1.4 to 1.6 for rough Rh(111), 1.6 to 2.4 for rough Mo(100), 0.8 to 0.9 for flat Cu(111), 1.2 to 1.3 for flat Rh(111), and 1.6 to 1.9 for flat Mo(100). On flat Cu(100) they gave a rise of 2 to 4%, where this model gives under 0.5%."]}]}